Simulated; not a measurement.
{"material": "amorphous Si₅₃Al₄₇ oxynitride with 28% N", "family": "silicate glasses and oxynitrides", "design": {"base": "Si", "second": "Al", "second_percent": 47, "third": null, "third_percent": 0, "fourth": null, "fourth_percent": 0, "nitrogen": 28}, "nominal_atomic_percent": {"Al": 18.44, "N": 17.01, "O": 43.75, "Si": 20.8}, "method": "One cell of this glass, which learned potentials quenched from the melt and DFT then relaxed. One cell's values scatter about the glass's. Springs kept the hot anions from pairing. So fast a quench leaves more disorder than a real glass has, and the composition may really crystallise or unmix. VASP then calculated the cells in r²SCAN+rVV10 at one k-point, without spin. A cell counts as relaxed if no force is over 0.15 eV/Å. A learned potential proposes how the ions follow a strain or a field, and directions in which it slides are pinned. That can leave one cell's modulus a fifth too high. The moduli are Voigt's averages, an upper bound. Neighbours are counted within 1.32 times the cation's usual distance to its three nearest anions, and their means are over the cations. The mean bond length averages each kind of bond's median. The formation energy is from the elements' crystals and molecules, whose runs had their own cutoff and k-meshes, with no correction. The electrons' responses are plain r²SCAN's. The spectrum is of independent electrons on a finer mesh, with the empty bands raised by HSE06's shift. Tauc's line is fitted where α is 30,000 to 200,000 per cm, and no gap is given where it ends well below the cells' lowest transitions. The index is at 633 nm, from ε∞ in a finite field, with that spectrum's dispersion.", "check_against_measurements": {"summary": "Against measurements on dense films and bulk glasses of oxides and oxynitrides, this method's mean error, and its root-mean-square error in a change, were: density 1% low and 5% (45 cases); Young's modulus 18% low and 21% (29 cases); index 1% high and 3% (34 cases); dielectric constant κ 3% low and 37% (76 cases); Tauc gap 13% low and 23% (31 cases, and 1 with no value). Over amorphous materials of all sorts, they were 1% high and 2% for 50 bond lengths, and 1% high and 13% for 53 coordination numbers. No formation energy or thermal conductivity was compared.", "properties": {"density": {"bar": "met", "least_change_taken_as_resolved": "12%"}, "Young's modulus": {"bar": "missed, with an error in a change of 21% (23% among films), against a bar of 11% and 64% for predicting no change", "least_change_taken_as_resolved": "26%"}, "refractive index": {"bar": "missed, with an error in a change of 4.1% among films, against a bar of 3.5% and 19% for predicting no change", "least_change_taken_as_resolved": "7%"}, "dielectric constant κ": {"bar": "missed, with an error in a change of 37% (45% among films), against a bar of 15% and 90% for predicting no change", "least_change_taken_as_resolved": "45%"}, "Tauc gap": {"bar": "missed, with an error in a change of 23%, against a bar of 9% and 39% for predicting no change", "least_change_taken_as_resolved": "26%"}, "mean bond length": {"bar": "missed, with an error in a change of 2.7% among films, against a bar of 2% and 22% for predicting no change", "least_change_taken_as_resolved": "4%"}, "mean coordination number": {"bar": "missed, with an error in a change of 13% (15% among films), against a bar of 10% and 69% for predicting no change", "least_change_taken_as_resolved": "17%"}}}, "atoms_in_the_cell": {"Al": 19, "N": 17, "O": 45, "Si": 21}, "density_g_per_cm3": 2.831, "youngs_modulus_gpa": 146.505, "mean_coordination": 4.075, "mean_bond_length_angstrom": 1.737, "formation_energy_ev_per_atom": -2.497, "static_dielectric_constant": 6.478, "refractive_index": 1.709, "tauc_gap_ev": 5.341, "bulk_modulus_gpa": 106.882, "shear_modulus_gpa": 57.609, "electronic_dielectric_constant": 2.869, "hse06_gap_between_levels_at_gamma_ev": 4.669, "failures": [], "structure_from_the_learned_potential": {"cubic_cell_side_angstrom": 10.663, "positions_angstrom": {"Al": [[10.652, 0.116, 1.621], [1.956, 3.601, 7.144], [9.39, 7.624, 9.728], [9.351, 2.353, 1.489], [8.224, 2.042, 4.658], [6.16, 2.217, 8.707], [10.09, 9.217, 4.651], [7.649, 5.344, 7.989], [7.922, 10.274, 2.694], [6.837, 8.391, 0.766], [6.926, 4.866, 4.854], [3.913, 3.67, 4.816], [8.068, 10.529, 10.122], [5.53, 0.583, 0.67], [10.562, 5.056, 3.218], [1.311, 5.999, 0.746], [1.759, 3.002, 1.957], [8.035, 4.864, 1.924], [1.774, 5.97, 5.56]], "N": [[10.445, 8.941, 8.957], [8.671, 7.971, 4.688], [9.347, 5.886, 8.773], [1.541, 6.462, 7.48], [4.527, 1.887, 4.816], [6.921, 3.564, 1.305], [8.119, 1.477, 2.809], [8.125, 4.856, 6.296], [7.254, 1.132, 5.962], [9.718, 10.17, 6.243], [3.2, 8.646, 2.311], [1.325, 9.949, 0.7], [5.134, 4.996, 4.824], [5.304, 1.611, 2.188], [3.008, 6.896, 4.54], [0.148, 5.259, 4.982], [5.239, 7.767, 0.259]], "O": [[7.87, 8.063, 2.111], [0.29, 7.428, 0.164], [1.952, 1.989, 6.645], [8.539, 0.065, 8.322], [5.32, 5.254, 10.663], [5.332, 2.394, 7.255], [9.286, 0.593, 0.533], [2.386, 8.346, 9.391], [2.293, 10.138, 7.136], [2.93, 6.433, 0.833], [1.127, 4.706, 1.98], [6.594, 0.916, 9.829], [3.937, 6.365, 8.831], [9.471, 3.283, 10.572], [4.926, 6.647, 2.671], [4.894, 10.569, 6.697], [3.042, 3.052, 3.228], [6.866, 9.804, 4.004], [1.04, 8.687, 4.297], [4.92, 2.762, 10.007], [3.749, 8.14, 7.077], [2.82, 0.605, 2.624], [4.043, 10.462, 0.418], [6.561, 6.493, 8.703], [0.466, 0.761, 8.401], [10.011, 6.612, 2.645], [5.847, 7.517, 4.956], [3.46, 9.546, 4.812], [9.37, 3.909, 2.528], [7.648, 5.795, 3.384], [6.986, 3.254, 4.041], [6.889, 10.151, 1.137], [9.614, 2.828, 5.308], [2.719, 3.821, 8.677], [9.735, 10.019, 2.996], [2.588, 2.832, 0.481], [8.644, 5.744, 0.505], [8.026, 8.666, 10.132], [7.175, 9.133, 6.576], [0.157, 4.184, 7.374], [6.995, 3.79, 9.141], [0.616, 5.082, 9.94], [2.654, 4.417, 5.805], [2.995, 1.268, 8.998], [0.369, 1.855, 1.981]], "Si": [[0.36, 5.583, 8.285], [2.859, 7.36, 8.182], [7.079, 8.569, 5.034], [5.505, 1.292, 6.06], [8.627, 7.174, 3.239], [2.596, 8.447, 3.95], [6.708, 2.445, 2.587], [4.059, 7.369, 1.503], [6.074, 3.893, 10.568], [3.207, 2.71, 9.711], [9.746, 4.316, 5.906], [2.876, 10.088, 1.449], [9.572, 4.811, 10.207], [10.156, 10.228, 7.908], [1.965, 0.897, 7.792], [5.28, 6.574, 9.692], [3.641, 9.605, 6.402], [1.026, 8.813, 10.133], [8.063, 10.489, 6.667], [4.682, 6.515, 4.301], [3.971, 1.611, 3.24]]}}, "structure_relaxed_by_dft": {"cubic_cell_side_angstrom": 10.652, "positions_angstrom": {"Al": [[10.646, 0.118, 1.625], [1.941, 3.581, 7.122], [9.376, 7.61, 9.72], [9.343, 2.349, 1.491], [8.225, 2.042, 4.645], [6.164, 2.226, 8.7], [10.088, 9.224, 4.643], [7.633, 5.328, 7.988], [7.91, 10.254, 2.686], [6.831, 8.384, 0.765], [6.918, 4.861, 4.859], [3.901, 3.664, 4.808], [8.059, 10.521, 10.113], [5.519, 0.577, 0.66], [10.551, 5.051, 3.213], [1.305, 5.99, 0.754], [1.76, 2.996, 1.955], [8.02, 4.863, 1.929], [1.768, 5.965, 5.552]], "N": [[10.435, 8.925, 8.943], [8.662, 7.985, 4.684], [9.339, 5.877, 8.763], [1.534, 6.464, 7.472], [4.524, 1.884, 4.808], [6.899, 3.566, 1.313], [8.11, 1.475, 2.799], [8.12, 4.838, 6.298], [7.253, 1.136, 5.95], [9.715, 10.167, 6.241], [3.21, 8.638, 2.312], [1.322, 9.939, 0.695], [5.126, 4.988, 4.842], [5.294, 1.601, 2.181], [3.002, 6.885, 4.528], [0.142, 5.258, 4.98], [5.228, 7.764, 0.257]], "O": [[7.862, 8.074, 2.118], [0.288, 7.413, 0.156], [1.946, 1.969, 6.619], [8.534, 0.072, 8.321], [5.296, 5.251, 10.652], [5.342, 2.401, 7.245], [9.28, 0.587, 0.534], [2.391, 8.339, 9.384], [2.284, 10.116, 7.122], [2.926, 6.423, 0.837], [1.132, 4.697, 1.982], [6.588, 0.925, 9.822], [3.931, 6.345, 8.816], [9.445, 3.273, 10.562], [4.931, 6.635, 2.676], [4.89, 10.566, 6.702], [3.038, 3.047, 3.226], [6.836, 9.799, 3.99], [1.044, 8.691, 4.287], [4.909, 2.772, 9.984], [3.758, 8.13, 7.073], [2.809, 0.601, 2.617], [4.037, 10.443, 0.403], [6.56, 6.488, 8.704], [0.468, 0.765, 8.404], [10.003, 6.608, 2.635], [5.846, 7.507, 4.962], [3.47, 9.536, 4.807], [9.357, 3.908, 2.524], [7.65, 5.792, 3.396], [6.986, 3.257, 4.038], [6.882, 10.146, 1.131], [9.621, 2.814, 5.301], [2.698, 3.815, 8.657], [9.721, 10.016, 2.995], [2.59, 2.826, 0.481], [8.622, 5.74, 0.504], [8.017, 8.659, 10.118], [7.171, 9.133, 6.574], [0.162, 4.171, 7.372], [6.996, 3.802, 9.138], [0.615, 5.069, 9.939], [2.642, 4.41, 5.794], [3.005, 1.266, 8.976], [0.372, 1.856, 1.983]], "Si": [[0.364, 5.574, 8.279], [2.857, 7.349, 8.172], [7.067, 8.571, 5.029], [5.505, 1.294, 6.051], [8.624, 7.176, 3.239], [2.601, 8.438, 3.941], [6.695, 2.44, 2.591], [4.061, 7.355, 1.504], [6.057, 3.897, 10.567], [3.201, 2.711, 9.695], [9.737, 4.308, 5.9], [2.871, 10.071, 1.439], [9.552, 4.804, 10.196], [10.151, 10.22, 7.904], [1.963, 0.889, 7.78], [5.268, 6.572, 9.681], [3.644, 9.593, 6.4], [1.025, 8.803, 10.119], [8.062, 10.489, 6.664], [4.679, 6.503, 4.307], [3.964, 1.601, 3.236]]}}, "run_times": ["melt and quench on the learned potential PET-MAD-S 1.6 (with VASP's single points, to correct its pressure), 6 runs (99 to 102 atoms): 6,686 to 7,732 s each on 4 vCPUs (AMD EPYC).", "r²SCAN+rVV10 relaxation in VASP, 6 runs (99 to 102 atoms): 229 to 351 s each on 16 vCPUs (AMD EPYC, Intel Xeon).", "r²SCAN response to a field in VASP, 4 runs (99 to 102 atoms): 1,022 to 1,433 s each on 16 vCPUs (AMD EPYC).", "r²SCAN+rVV10 force constants in VASP, 4 runs (99 to 102 atoms): 505 to 818 s each on 16 vCPUs (AMD EPYC).", "r²SCAN+rVV10 elastic constants in VASP, 6 runs (99 to 102 atoms): 634 to 1,021 s each on 16 vCPUs (AMD EPYC).", "HSE06 levels in VASP, 4 runs (99 to 102 atoms): 87 to 134 s each on 16 vCPUs (AMD EPYC, Intel Xeon).", "r²SCAN optical spectrum in VASP, 4 runs (99 to 102 atoms): 412 to 711 s each on 16 vCPUs (AMD EPYC)."]}